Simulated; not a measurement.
{"what": "Modifying a surface, as before an etch: OH replaced by F, on hydroxylated wurtzite ZnO(0001), with 5.6 bridging OH per nm²", "coverage": "1 exchange in the cell, which is 0.9 per nm², or 1/12 for each (1×1) cell of the unreconstructed face", "series": "The coverage changes, through 1, 2, 4 and 6 in the cell.", "method": "Plane-wave PAW DFT in our DFT code, with a smooth cutoff centred on 570 eV, a Γ-centred 2×2 mesh, a dipole correction, and Gaussian smearing of 0.02 eV, extrapolated to zero. Slabs and gases were relaxed in r²SCAN+rVV10. RPBE, rev-vdW-DF2 and HSE06 are single points on the r²SCAN+rVV10 structures and lattice, and of those only rev-vdW-DF2 has dispersion. The cell keeps the untreated lattice, so a modified layer can be strained. Energies have no zero-point, thermal or spin–orbit terms, and none is a barrier. Each slab's energy had a search for lower electronic states, spin-polarised ones included (a lighter one in HSE06). Each gas is the lowest of a few shapes, in each functional's own lowest spin, which needn't be the measured ground state.", "starting_surface": "Zn₄₈H₁₂O₅₄, over 108.1 Å². The slab was cut from the bulk crystal, with 4 bilayers, of which the lowest 2 are held. It has one OH for every two top Zn, at places that were sought with the learned potential PET-MAD and ranked in r²SCAN+rVV10. Its back has H on half of the O, which fills its bands. The slab is undoped, so the field of the crystal's spontaneous polarisation isn't screened by carriers.", "search": "Basin hopping with short anneals, on the learned potentials PET-MAD-XS and PET-MAD-S (1.6), which have no spin, tried 6,214 structures, with the added atoms on the surface, in its bonds and beneath it. The lowest structures with other added elements were also tried here, first on a learned potential. The surface's own atoms could move, but none was added or lost beyond the exchange, which fixes only the net composition. A structure didn't count if a molecule had come off (but for a hydride that hydrogen bonds hold), if two like added atoms had bonded, if one lay among the held atoms, or if it stood over 6 Å above the starting top. DFT calculated 17 of them and relaxed 17, with PET-MAD-S choosing the optimiser's steps. The lowest in this cell needn't be the real surface's form, nor one that it can reach.", "known_errors": "This surface's values haven't been checked against measurements. On elemental metals, r²SCAN+rVV10 overbound 14 measured adatoms by a mean 12% of their bonds (0.41 eV), and RPBE erred by 5%. Against nine measured enthalpies of reactions among main-group gases, the bare electronic energies were off by a mean 2% (0.16 eV) in r²SCAN+rVV10, 8% in RPBE, 5% in rev-vdW-DF2 and 2% in HSE06. Against four of tungsten's fluorides, which also lack spin–orbit coupling, r²SCAN+rVV10 overbound by a mean 7% (0.9 eV). Removal energies haven't been checked against measurements, and aren't etch rates. They can jump by several eV between coverages, with how well the hole heals. Of about 1,600 whose remaining atoms another calculation also reached, a fifth were over 10% lower with the rest in its lowest known form. RPBE's removal energies can be far below the others'. In one test each on Si, TiN and HfO₂, relaxing the slabs in RPBE at its own volume raised them by 1, 5 and 19% (up to 0.65 eV), which closed under a fifth of that difference. A second search, twice as hard and from another seed, ended over 0.05 eV a cell above or below the first in 3 of 78 plain overlayers, and in 33 of 76 rebuilt layers. Those 33 differed by a median 3% of the mean reaction energy (0.04 eV), and four by over 10%. On the same structures and one k-point, VASP differed from our DFT code by a mean 0.7% in both 173 reaction energies (0.01 eV) and 100 removal energies (0.03 eV).", "lowest_structure_in_r²SCAN+rVV10": "The added atoms lie on the surface, and break none of its back bonds.", "reaction_energies_eV (negative is downhill)": [{"reaction": "OH(surface) + HF(g) → F(surface) + H₂O(g)", "mean_from_the_starting_surface": {"r²SCAN+rVV10": -0.45, "RPBE": -0.45, "rev-vdW-DF2": -0.38, "HSE06": -0.46}, "methods_on_its_sign": "they agree"}, {"reaction": "OH(surface) + 1/2 F₂(g) → F(surface) + 1/2 O₂(g) + 1/2 H₂(g)", "mean_from_the_starting_surface": {"r²SCAN+rVV10": -0.78, "RPBE": -0.78, "rev-vdW-DF2": -0.66, "HSE06": -0.75}, "methods_on_its_sign": "they agree"}], "the_modified_layer": {"about": "All in r²SCAN+rVV10, as means over each group. For the surface's own atoms, two numbers are the values before and after the modification. Bonds are judged by distance. A back bond joins two of the starting surface's atoms, other than H and terminal groups, and counts as broken once it's 25% longer or another atom has gone into it. ICOHP (more negative for a stronger covalent bond, and not a bond energy) and the bond order ICOBI come from our DFT code's own, still provisional projection, and compare only between bonds of the same elements. Bader's charges are left out where their basins are in doubt. Löwdin's depend on the projection, and show only trends.", "added_atoms": [{"atoms": "1 F, bonded to 3 Zn", "height_over_those_Å": 1.24, "Bader_charge_e": -0.8, "Löwdin_charge_e": -0.74, "F–Zn": {"length_Å": 2.169, "range_Å": [2.1, 2.23], "ICOHP_eV": -0.96, "ICOBI": 0.12}}], "lowest_and_highest_added_atom_over_the_starting_top_Å": [-0.9, -0.9], "mean_distance_to_the_nearest_like_added_atom_Å": {"F": 11.17}, "the_surface's_atoms": [{"atoms": "3 Zn, bonded to 1 F of the added atoms", "rise_Å": 0.13, "Bader_charge_e": [1.3, 1.35], "change_of_Löwdin_charge_e": 0.02, "back_bonds_an_atom": {"before": 4.3, "kept": 4.0, "lost_in_the_exchange": 0.3}, "kept_back_bonds": {"to": "O", "length_Å": [2.012, 2.045], "ICOHP_eV": [-1.87, -1.72], "ICOBI": [0.244, 0.222]}}], "broken_back_bonds_in_the_cell": 0}, "levels_eV": {"about": "The edges are the highest filled and lowest empty levels on the mesh, from the vacuum over the top face. The whole slab's are often states of its untreated back, so the upper half's take only levels with a third or more of their weight above about the starting slab's middle, and can jump by 1 eV or more as a level crosses that share. They are a thin slab's, which may be surface states, and aren't the bulk's ionisation energy or electron affinity.", "edges": {"r²SCAN+rVV10": {"before": {"whole_slab": [-4.23, -2.66], "upper_half": [-4.23, -2.66]}, "after": {"whole_slab": [-4.67, -3.06], "upper_half": [-4.67, -3.06]}}, "HSE06": {"before": {"whole_slab": [-5.0, -2.15], "upper_half": [-5.0, -2.15]}, "after": {"whole_slab": [-5.45, -2.57], "upper_half": [-5.45, -2.57]}}}, "rise_of_the_vacuum_level_over_the_held_atoms'_potential": {"r²SCAN+rVV10": 0.45, "RPBE": 0.42, "rev-vdW-DF2": 0.42, "HSE06": 0.47}}, "other_structures": {"others_that_r²SCAN+rVV10_relaxed_to_within_0.01_to_0.2_eV_a_cell": 9, "some_with_other_sites_or_bonds (which needn't be the next lowest)": [{"r²SCAN+rVV10_energy_above_this_one_eV_a_cell": 0.01, "added_atoms": "1 F bonded to 3 Zn. Broken bonds of the surface's own: 2. New ones: 2."}, {"r²SCAN+rVV10_energy_above_this_one_eV_a_cell": 0.01, "added_atoms": "1 F bonded to 2 Zn. Broken bonds of the surface's own: 2. New ones: 2."}]}, "structure": {"about": "Relaxed in r²SCAN+rVV10, in Cartesian Å, and without its 78 deepest atoms.", "cell": [[11.174, 0.0, 0.0], [-5.587, 9.677, 0.0], [0.0, 0.0, 31.0]], "added": ["F -2.90 8.07 12.76"], "others": ["H -0.30 6.48 13.68", "H -0.28 9.65 13.67", "H 5.32 9.60 13.66", "H -0.42 3.15 13.65", "H 5.26 3.45 13.64", "O -0.19 6.43 12.73", "O 5.42 0.00 12.72", "O 5.37 9.60 12.70", "O -0.30 3.17 12.69", "O 5.34 3.36 12.69", "Zn 0.62 4.85 11.59", "Zn -4.63 8.18 11.58", "Zn 0.68 8.03 11.56", "Zn 6.31 1.49 11.55", "Zn 0.71 1.64 11.55", "Zn -1.95 6.54 11.51", "Zn -1.90 9.59 11.47", "Zn 6.35 4.65 11.39", "Zn 3.80 9.60 11.35", "Zn 3.72 3.20 11.34", "Zn 9.32 3.18 11.30", "O 7.27 6.33 10.98", "O 1.81 3.29 10.97", "O 1.89 9.57 10.95", "Zn 3.60 6.44 10.91", "O 7.41 3.05 10.90", "O 1.73 6.42 10.85", "O 1.82 0.14 10.84", "O 4.69 7.97 10.71", "O -1.16 4.88 10.69", "O 4.53 1.57 10.69", "O 4.55 4.83 10.63", "O -1.05 8.04 10.62", "O 10.14 1.56 10.61"]}, "run_times": ["r²SCAN+rVV10 relaxation of the starting surface in our DFT code, with other functionals' single points (114 atoms): 723 s on 16 vCPUs (AMD EPYC).", "r²SCAN+rVV10 relaxations of a gas in our DFT code, with other functionals' single points, 5 runs (2 to 3 atoms): 29 to 1,851 s each on 8 vCPUs (AMD EPYC).", "r²SCAN+rVV10 relaxations with the treatment undone, in our DFT code (114 atoms): 144 s on 16 vCPUs (AMD EPYC).", "HSE06 single points in our DFT code, from r²SCAN+rVV10's states, 2 runs (113 to 114 atoms): 35 to 49 s each on one H200.", "basin hopping on the learned potentials PET-MAD-XS and PET-MAD-S (1.6), 2 runs (113 atoms): 1,352 to 1,726 s each on 16 vCPUs (AMD EPYC).", "r²SCAN+rVV10 relaxations of a coverage's candidates in our DFT code, with other functionals' single points, 2 runs (113 atoms): 840 to 1,892 s each on 16 vCPUs (AMD EPYC).", "relaxations with a learned potential, and not DFT (113 atoms): 1 s on one shared H100.", "a look for atoms to remove, on the learned potential PET-MAD-S (1.6): 3 s on 16 vCPUs (Intel Xeon)."]}